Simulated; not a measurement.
{"material": "Rh(111) on B₂O₃(01−11) (trigonal boria structure)", "family": "metal films on oxides and halides", "design": {"metal": "Rh(111)", "substrate": "B2O3(01-11)"}, "interface": "Rh(111) on B₂O₃(01−11) (trigonal boria structure)", "metal_structure": "fcc", "model": "A clean film on a clean face, at 0 K. It is strained to a common cell with at least six of its atoms to a layer, and never to a smaller one or a multiple of that, even where the two lattices match, so it usually meets the face at many different sites. The work of adhesion is the work to part them, or twice the metal's surface energy if that is less. The contact angle follows from it by the Young–Dupré equation.", "method": "r²SCAN+rVV10 with PAW at 450 eV, in the DFT code. The learned potential PET-MAD searched for the face's reconstruction and the film's placing, and DFT relaxed the lowest that it found, with the ceramic's lower half held and the film's outer layers rigid. There is no dipole correction. Each material's crystal and surface energy, and an insulator's band edges, were calculated once beforehand, and aren't among this design's timed runs.", "check_against_measurements": {"summary": "The work of adhesion was compared with published wetting, mostly read at second hand (Harding 1970, Ogino 1973, Li 1992, Gladkikh 2015, and others). Nearly all is of liquid drops, whose works were divided by 0.78, the median ratio of the liquids' measured tensions to the calculated surface energies. On 46 pairs, changes were 0.73 J/m² off, against 0.84 for predicting none, but changes of substrate alone were no better than predicting none, and Fe, Co and Ni on silica came out about 1 J/m² too low. So the least change is supported only for a change of metal. A single contact angle, fitted to all pairs, does better, at 0.60. Pairs that reacted in the laboratory were left out, though some are allowed here, such as Ti on MgO. The angle was not scored, and the height and the barrier are unchecked. Three pairs that were found later, on Y₂O₃ and BaTiO₃, were missed by 0.4 to 0.6 J/m², and leave those figures nearly as they are. Only 16 of the listed crystals were compared, so the rest are unchecked, as are films of Sb, Bi and compounds.", "properties": {"work of adhesion": {"bar": "missed, with an error in a change of 0.73 J/m² where at most 0.45 was allowed, and 73% of signs right where 80% were needed", "least_change_taken_as_resolved": "0.8 J/m²"}}, "failed": {"a work of adhesion's change between two substrates": "an error in a change of 0.68 J/m², against a bar of 0.45 and 0.60 for predicting no change"}}, "known_limit": "The work to part is the strained film's, while the metal's surface energy is the unstrained one. The contact angle, the cap on the work of adhesion and any interface energy therefore mix the two, and may be biased where the strain changes the film's area by over 5%, as it does in this cell. The size of that bias wasn't calculated.", "work_of_adhesion_J_per_m2": 0.62, "work_to_part_J_per_m2": 0.62, "work_to_part_before_sides_relax_J_per_m2": 1.34, "work_to_part_by_PET_MAD_J_per_m2": 0.15, "given_back_as_sides_relax_J_per_m2": {"film": 0.06, "ceramic": 0.67}, "contact_angle_degrees": 140, "metal_surface_energy_J_per_m2": 2.67, "ceramic_surface_energy_mean_of_both_faces_J_per_m2": 0.57, "first_layer_above_highest_ceramic_atom_angstrom": 2.12, "first_layer_to_nearest_ceramic_atom": {"Rh–O": {"least_angstrom": 2.15, "mean_angstrom": 2.86, "film_atoms": 7, "film_atoms_near_the_least": 2, "near_means_within_angstrom": 0.35}, "Rh–B": {"least_angstrom": 2.21, "mean_angstrom": 3.13, "film_atoms": 7, "film_atoms_near_the_least": 1, "near_means_within_angstrom": 0.35}}, "in_the_top_angstrom_of_a_cell_of_the_bare_face": "4 O and 3 B", "area_angstrom2": 39.1, "film_principal_strains": [-0.0364, -0.0681], "angle_as_laid_between_film_shortest_in_plane_bond_and_face_shortest_repeat_degrees": 30.8, "k_mesh": [6, 3, 1], "electron_barrier_with_HSE06_edges_eV": 4.09, "ceramic_HSE06_gap_on_its_mesh_eV": 8.53, "barrier_range_over_the_middle_atoms_eV": 0.33, "barrier_definition": "The bulk's HSE06 conduction edge, lined up on the electrostatic potential at the slab's middle atoms, less the slab's r²SCAN+rVV10 Fermi level. The range is the span of those atoms' line-ups. That span is between single sites of a thin, relaxed slab, and isn't the mean's error. In 173 test designs the innermost atoms alone moved the mean by at most about 0.25 eV.", "bulk_HSE06_and_r2SCAN_edges_seconds_on_16_CPUs": 144, "crystals": ["B₂O₃ is indexed in P3121, with a = 4.324 Å, c = 8.221 Å, as DFT relaxed it. It started from the Crystallography Open Database's entry 1510796, which PET-MAD relaxed first."], "structure_relaxed_by_PET_MAD": {"cell_angstrom": [[4.324, 0.0, 0.0], [-2.162, 9.034, 0.0], [0.0, 0.0, 29.141]], "elements": ["O", "B", "O", "O", "B", "O", "B", "O", "B", "O", "B", "O", "O", "B", "O", "O", "B", "O", "O", "B", "O", "B", "O", "B", "O", "B", "O", "O", "B", "O", "O", "B", "O", "O", "B", "O", "B", "O", "B", "O", "B", "O", "O", "B", "O", "Rh", "Rh", "Rh", "Rh", "Rh", "Rh", "Rh", "Rh", "Rh", "Rh", "Rh", "Rh", "Rh", "Rh", "Rh", "Rh", "Rh", "Rh", "Rh", "Rh", "Rh", "Rh", "Rh", "Rh", "Rh", "Rh", "Rh", "Rh"], "positions_angstrom": [[1.772, 1.654, 5.5], [2.353, 0.506, 5.929], [-0.458, 8.329, 5.776], [0.318, 3.383, 6.043], [1.212, 2.461, 6.46], [2.79, 4.724, 6.381], [-0.169, 4.572, 6.436], [3.462, 0.568, 6.755], [2.002, 5.764, 6.763], [0.629, 5.652, 6.752], [-0.722, 7.736, 6.985], [2.503, 6.954, 7.182], [1.518, 2.213, 7.79], [3.154, 0.044, 7.98], [-0.051, 8.184, 8.108], [-0.143, 3.432, 8.932], [0.929, 2.578, 8.971], [3.858, 0.453, 9.068], [2.488, 4.891, 9.532], [-0.8, 4.095, 9.93], [0.635, 6.233, 9.938], [1.998, 6.078, 9.995], [1.509, 2.162, 10.154], [-0.161, 7.298, 10.263], [-1.524, 7.135, 10.348], [3.563, 0.198, 10.388], [0.349, 8.456, 10.792], [-0.488, 3.855, 11.246], [0.958, 1.731, 11.326], [-0.091, 0.853, 11.39], [2.099, 5.101, 12.304], [3.167, 4.224, 12.372], [1.579, 2.118, 12.493], [0.388, 6.358, 13.321], [1.483, 5.556, 13.442], [-1.464, 7.734, 13.566], [-0.094, 7.589, 13.606], [-0.718, 3.743, 13.574], [2.055, 8.808, 13.852], [0.692, 8.666, 13.885], [1.264, 1.898, 13.801], [0.355, 0.989, 14.242], [1.881, 5.041, 14.654], [2.709, 3.834, 14.661], [1.863, 2.652, 14.789], [5.883, 5.181, 16.958], [3.712, 3.898, 16.606], [1.569, 7.77, 17.01], [3.727, 6.466, 16.988], [1.572, 10.356, 16.983], [3.734, 9.038, 17.016], [3.726, 11.644, 16.973], [3.046, 5.163, 19.203], [5.204, 3.887, 19.176], [3.041, 7.756, 19.236], [5.202, 6.454, 19.221], [3.041, 10.354, 19.223], [5.204, 9.053, 19.235], [0.887, 11.642, 19.196], [4.501, 5.179, 21.454], [2.339, 3.888, 21.454], [4.501, 7.76, 21.454], [2.339, 6.469, 21.454], [4.501, 10.341, 21.454], [2.339, 9.05, 21.454], [2.339, 11.632, 21.454], [5.942, 5.179, 23.641], [3.78, 3.888, 23.641], [1.618, 7.76, 23.641], [3.78, 6.469, 23.641], [1.618, 10.341, 23.641], [3.78, 9.05, 23.641], [3.78, 11.632, 23.641]]}, "structure_relaxed_by_DFT": {"cell_angstrom": [[4.324, 0.0, 0.0], [-2.162, 9.034, 0.0], [0.0, 0.0, 29.141]], "elements": ["O", "B", "O", "O", "B", "O", "B", "O", "B", "O", "B", "O", "O", "B", "O", "O", "B", "O", "O", "B", "O", "B", "O", "B", "O", "B", "O", "O", "B", "O", "O", "B", "O", "O", "B", "O", "B", "O", "B", "O", "B", "O", "O", "B", "O", "Rh", "Rh", "Rh", "Rh", "Rh", "Rh", "Rh", "Rh", "Rh", "Rh", "Rh", "Rh", "Rh", "Rh", "Rh", "Rh", "Rh", "Rh", "Rh", "Rh", "Rh", "Rh", "Rh", "Rh", "Rh", "Rh", "Rh", "Rh"], "positions_angstrom": [[1.772, 1.654, 5.5], [2.353, 0.506, 5.929], [-0.458, 8.329, 5.776], [0.318, 3.383, 6.043], [1.212, 2.461, 6.46], [2.79, 4.724, 6.381], [-0.169, 4.572, 6.436], [3.462, 0.568, 6.755], [2.002, 5.764, 6.763], [0.629, 5.652, 6.752], [-0.722, 7.736, 6.985], [2.503, 6.954, 7.182], [1.518, 2.213, 7.79], [3.154, 0.044, 7.98], [-0.051, 8.184, 8.108], [-0.143, 3.432, 8.932], [0.929, 2.578, 8.971], [3.858, 0.453, 9.068], [2.488, 4.891, 9.532], [-0.8, 4.095, 9.93], [0.635, 6.233, 9.938], [1.998, 6.078, 9.995], [1.509, 2.162, 10.154], [-0.159, 7.295, 10.284], [-1.525, 7.139, 10.344], [3.564, 0.204, 10.397], [0.351, 8.458, 10.794], [-0.487, 3.848, 11.241], [0.958, 1.752, 11.335], [-0.091, 0.866, 11.392], [2.114, 5.102, 12.308], [3.183, 4.226, 12.387], [1.584, 2.15, 12.486], [0.401, 6.377, 13.296], [1.494, 5.572, 13.445], [-1.458, 7.766, 13.482], [-0.088, 7.615, 13.547], [-0.686, 3.764, 13.583], [2.061, 8.837, 13.792], [0.697, 8.698, 13.818], [1.266, 1.931, 13.799], [0.362, 1.008, 14.221], [1.897, 5.07, 14.656], [2.757, 3.861, 14.699], [1.866, 2.683, 14.776], [5.873, 5.199, 16.859], [3.712, 3.895, 16.693], [1.565, 7.77, 16.949], [3.72, 6.482, 16.955], [1.564, 10.33, 16.958], [3.729, 9.036, 16.963], [3.717, 11.623, 16.9], [3.036, 5.159, 19.139], [5.189, 3.89, 19.136], [3.028, 7.752, 19.18], [5.192, 6.453, 19.15], [3.032, 10.351, 19.161], [5.19, 9.053, 19.177], [0.876, 11.646, 19.146], [4.495, 5.175, 21.399], [2.333, 3.884, 21.399], [4.495, 7.756, 21.399], [2.333, 6.465, 21.399], [4.495, 10.337, 21.399], [2.333, 9.046, 21.399], [2.333, 11.628, 21.399], [5.936, 5.175, 23.586], [3.775, 3.884, 23.586], [1.613, 7.756, 23.586], [3.775, 6.465, 23.586], [1.613, 10.337, 23.586], [3.775, 9.046, 23.586], [3.775, 11.628, 23.586]]}, "run_times": ["search of a film's placings with PET-MAD (73 atoms): 71 s on 16 vCPUs (Intel Xeon).", "r²SCAN+rVV10 relaxation of a slab, 5 runs (28 to 73 atoms): 32 to 180 s each on 16 vCPUs (AMD EPYC).", "r²SCAN+rVV10 levels of a slab (73 atoms): 76 s on 16 vCPUs (AMD EPYC)."]}